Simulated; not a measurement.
{"formula": "HgWCl6", "space_group": "C2/m", "property": "Bader charges", "method": {"name": "r²SCAN+U+rVV10 (U = 3 eV on W), with Bader's analysis of the density", "program": "our DFT code", "known_error": "In our tests on over 100 crystals, our DFT code's and VASP's mean charges of an element differed by 0.01 e in the median, and by about 0.3 e at most, in perchlorates, where our DFT code's match a calculation with all the electrons."}, "notes": ["A Bader charge is not an oxidation state: in a salt it's usually smaller, and in an alloy it also counts how the atoms share the space.", "Our own script averages the atoms' charges, and gives any maximum of the density on a bond between two like atoms of a non-metal or metalloid to those atoms.", "The values leave out spin–orbit coupling.", "The remaining notes are on the crystal's structure and ground state.", "In our tests on five chlorides and bromides, the gap in r²SCAN with a U was up to 1.5 eV too narrow."], "caution": "The crystal's structure or ground state is in some doubt; see the notes after the results.", "values": {"mean_charges_e": {"Hg": 0.83, "W": 2.15, "Cl": -0.5}, "mean_basin_volumes_Å3": {"Hg": 22.5, "W": 12.6, "Cl": 28.9}}, "structure": {"cell": {"a": 6.616, "b": 10.342, "c": 6.511, "beta": 109.54}, "sites": [["Hg", "2a", 0, 0, 0], ["W", "2d", 0, 0.5, 0.5], ["Cl", "4i", 0.2806, 0, 0.709], ["Cl", "8j", 0.2251, 0.3417, 0.7364]], "relaxed_in": "r²SCAN+U+rVV10 (U = 3 eV on W)", "starting_structure": "a calculated one from the Alexandria database"}, "ground_state": {"method": "r²SCAN+U+rVV10", "program": "our DFT code", "energy_above_hull_meV_per_atom": 93, "magnetic_order": "none"}, "notes_on_the_results": {"notes": ["The remaining notes are on the crystal's structure and ground state.", "Started from a learned potential's guess instead, DFT relaxes the crystal into another form, with space group P-1 and 25.82 Å³ per atom, which is 71 meV per atom lower, and which the energy above the hull doesn't count."]}, "run_times": {"this_property": ["Our DFT code, r²SCAN+U+rVV10 single point with Bader charges (8 atoms, 192 k-points): 40 s on 4 vCPUs (Intel Xeon)."]}}